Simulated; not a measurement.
{"series": "Core levels after a step on α-cristobalite SiO₂(101) with 4.9 single silanols per nm²: MCl₄ binds at O–H and loses Cl as HCl", "what_changes": "the central atom M", "about": "These values are gathered from the members' own records, and the series may have further members that aren't given here. A pair of members is compared in the methods that have both. The methods disagree on it if two put it in opposite orders, each by more than any stated margin, and it's otherwise too close to tell if one is within that margin. Signs are counted likewise. A percentage is null where the mean size is within the margin. Agreement between methods doesn't show that they're right.", "quantities": [{"quantity": "Cl 2p3/2 binding energy from the clean face's vacuum level, in eV", "methods_and_checks": ["Plane-wave PAW DFT in VASP 6.6.1, as the difference of total energies with and without a core hole, corrected on a surface for the hole's periodic images. Each functional takes the same structure, which r²SCAN+rVV10 in our DFT code relaxed, mostly from a learned potential's proposal. Each element's binding energies are tied to one measured line, so the functionals' agreement on their size shows little, and it's their changes between members that test them. The runs have a frozen core, and on our test molecules r²SCAN's 2p shifts of Al, Si, P and S were on average 6 to 7% larger than all-electron PySCF's, by up to 0.6 eV, and some metals' were off by as large a share or more. A small shift whose initial- and final-state parts nearly cancel can be off by a larger one. A member with unlike atoms of an element gives the sort that its note names. Unless the quantity names an element, that atom can be of another element from one member to the next, as the one that binds comes first. Outside metals each face has its own zero, its vacuum level, so a change of binding energy between faces includes that of their potentials, and spectra wouldn't show it as it stands. Members can differ in their site and coverage, and their own records have the known errors."], "members": [{"member": "Hf", "note": "2p3/2 of Cl in Cl3Hf, bonded to Hf; its sort is unchecked against measurements", "r²SCAN": 204.85, "HSE06": 204.87, "PBEsol": 204.85}, {"member": "V", "note": "2p3/2 of Cl in Cl3V, bonded to V; the mean of 1 at 204.17 and 2 at 204.60 in r²SCAN; its sort is unchecked against measurements", "r²SCAN": 204.46, "HSE06": 204.52, "PBEsol": 204.47}], "agreement": {"margin": 0.1, "all methods": {"on_each_member's_sign": {"agree": 2, "disagree": 0}, "on_each_pair's_order": {"agree": 1, "disagree": 0}}, "HSE06 against r²SCAN": {"on_each_member's_sign": {"agree": 2, "disagree": 0}, "on_each_pair's_order": {"agree": 1, "disagree": 0}, "mean_difference": 0.04, "mean_absolute_difference_as_percent_of_the_mean_size": 0.0, "mean_absolute_difference_in_changes_between_members_as_percent_of_their_mean_size": 10.3}, "PBEsol against r²SCAN": {"on_each_member's_sign": {"agree": 2, "disagree": 0}, "on_each_pair's_order": {"agree": 1, "disagree": 0}, "mean_difference": 0.005, "mean_absolute_difference_as_percent_of_the_mean_size": 0.0, "mean_absolute_difference_in_changes_between_members_as_percent_of_their_mean_size": 2.6}}}, {"quantity": "shift from the substrate's own line, of a surface atom that the species has changed, in eV", "methods_and_checks": ["Plane-wave PAW DFT in VASP 6.6.1, as the difference of total energies with and without a core hole, corrected on a surface for the hole's periodic images. Each functional takes the same structure, which r²SCAN+rVV10 in our DFT code relaxed, mostly from a learned potential's proposal. Each element's binding energies are tied to one measured line, so the functionals' agreement on their size shows little, and it's their changes between members that test them. The runs have a frozen core, and on our test molecules r²SCAN's 2p shifts of Al, Si, P and S were on average 6 to 7% larger than all-electron PySCF's, by up to 0.6 eV, and some metals' were off by as large a share or more. A small shift whose initial- and final-state parts nearly cancel can be off by a larger one. A member with unlike atoms of an element gives the sort that its note names. Unless the quantity names an element, that atom can be of another element from one member to the next, as the one that binds comes first. Outside metals each face has its own zero, its vacuum level, so a change of binding energy between faces includes that of their potentials, and spectra wouldn't show it as it stands. Members can differ in their site and coverage, and their own records have the known errors."], "members": [{"member": "Hf", "note": "1s of surface O bonded to Si, and to Hf of the species; its sort is unchecked against measurements", "r²SCAN": -0.67, "HSE06": -0.67, "PBEsol": -0.63}, {"member": "V", "note": "1s of surface O bonded to Si, and to V of the species; its sort is unchecked against measurements", "r²SCAN": -0.43, "HSE06": -0.4, "PBEsol": -0.39}], "agreement": {"margin": 0.1, "all methods": {"on_each_member's_sign": {"agree": 2, "disagree": 0}, "on_each_pair's_order": {"agree": 1, "disagree": 0}}, "HSE06 against r²SCAN": {"on_each_member's_sign": {"agree": 2, "disagree": 0}, "on_each_pair's_order": {"agree": 1, "disagree": 0}, "mean_difference": 0.015, "mean_absolute_difference_as_percent_of_the_mean_size": 2.7, "mean_absolute_difference_in_changes_between_members_as_percent_of_their_mean_size": 12.5}, "PBEsol against r²SCAN": {"on_each_member's_sign": {"agree": 2, "disagree": 0}, "on_each_pair's_order": {"agree": 1, "disagree": 0}, "mean_difference": 0.04, "mean_absolute_difference_as_percent_of_the_mean_size": 7.3, "mean_absolute_difference_in_changes_between_members_as_percent_of_their_mean_size": 0.0}}}]}